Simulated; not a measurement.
{"formula": "LaSc2Ag2In2", "space_group": "R-3m", "property": "Bader charges", "method": {"name": "r²SCAN, with Bader's analysis of the density", "program": "our DFT code", "known_error": "In our tests on over 100 crystals, our DFT code's and VASP's mean charges of an element differed by 0.01 e in the median, and by about 0.3 e at most, in perchlorates, where our DFT code's match a calculation with all the electrons."}, "notes": ["A Bader charge is not an oxidation state: in a salt it's usually smaller, and in an alloy it also counts how the atoms share the space.", "Our own script averages the atoms' charges, and gives any maximum of the density on a bond between two like atoms of a non-metal or metalloid to those atoms.", "Electrons between the atoms, as in an electride, count as an atom's unless the density has a maximum there."], "values": {"mean_charges_e": {"La": 1.46, "Sc": 1.39, "Ag": -1.06, "In": -1.06}, "mean_basin_volumes_Å3": {"La": 27.2, "Sc": 12.9, "Ag": 26.1, "In": 32.4}}, "structure": {"cell": {"a": 4.737, "c": 26.227}, "sites": [["La", "3a", 0, 0, 0], ["Sc", "6c", 0, 0, 0.137], ["Ag", "6c", 0, 0, 0.4419], ["In", "6c", 0, 0, 0.2548]], "relaxed_in": "r²SCAN", "starting_structure": "a calculated one from the Alexandria database"}, "ground_state": {"method": "r²SCAN", "program": "our DFT code", "energy_above_hull_meV_per_atom": 79, "magnetic_order": "none"}, "run_times": {"this_property": ["Our DFT code, r²SCAN single point with Bader charges (7 atoms, 578 k-points): 43 s on 4 vCPUs (Intel Xeon)."]}}